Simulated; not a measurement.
{"material": "Ca(001) on TiC(001) (rock salt structure)", "family": "metal films on conducting carbides and nitrides", "design": {"metal": "Ca(001)", "substrate": "TiC(001)"}, "interface": "Ca(001) on TiC(001) (rock salt structure)", "metal_structure": "fcc", "model": "A clean film on a clean face, at 0 K. It is strained to a common cell with at least six of its atoms to a layer, and never to a smaller one or a multiple of that, even where the two lattices match, so it usually meets the face at many different sites. The work of adhesion is the work to part them, or twice the metal's surface energy if that is less. The contact angle follows from it by the Young–Dupré equation.", "method": "r²SCAN+rVV10 with PAW at 450 eV, in the DFT code. The learned potential PET-MAD searched for the face's reconstruction and the film's placing, and DFT relaxed the lowest that it found, with the ceramic's lower half held and the film's outer layers rigid. There is no dipole correction. Each material's crystal and surface energy, and an insulator's band edges, were calculated once beforehand, and aren't among this design's timed runs.", "check_against_measurements": {"summary": "The work of adhesion was compared with published wetting, mostly read at second hand (Samsonov 1980, Xiao 1996, Nicholas 1998, Frage 2002, and others). Nearly all is of liquid drops, whose works were divided by 0.78, the median ratio of the liquids' measured tensions to the calculated surface energies. Only six pairs on these crystals were scored, too few for a verdict. Changes between Ag, Cu, Co and Ni on TiN were 0.89 J/m² off, against 1.68 for predicting none. The one change of substrate was 2.7 J/m² off, against a single doubtful angle for Co on ZrN, so the least change is supported only for a change of metal. On TiN and TiC, Ag, Cu, Co and Sn came out 0.5 to 1.2 J/m² too high. Pairs that reacted in the laboratory or were disputed were left out, though some are allowed here, such as Co on TiC. The angle was not scored, and the height is unchecked. Those six are all on the rock salt structure. Two that were found later, Cu on Mo₂C and Ag on Ti₂SnC, were missed by 0.1 and 0.2 J/m². The second was calculated to wet fully, so its value is just twice silver's surface energy. The other structures are unchecked, as are films of Sb, Bi and compounds.", "properties": {"work of adhesion": {"bar": "missed, with an error in a change of 1.30 J/m² where at most 0.45 was allowed, on 4 independent changes where 8 were needed", "least_change_taken_as_resolved": "1.5 J/m²"}}}, "work_of_adhesion_J_per_m2": 1.1, "work_to_part_J_per_m2": 1.47, "work_to_part_before_sides_relax_J_per_m2": 1.68, "work_to_part_by_PET_MAD_J_per_m2": 1.56, "given_back_as_sides_relax_J_per_m2": {"film": 0.04, "ceramic": 0.17}, "contact_angle_degrees": 0, "metal_surface_energy_J_per_m2": 0.55, "ceramic_surface_energy_mean_of_both_faces_J_per_m2": 2.1, "first_layer_above_highest_ceramic_atom_angstrom": 2.41, "first_layer_to_nearest_ceramic_atom": {"Ca–C": {"least_angstrom": 2.51, "mean_angstrom": 2.65, "film_atoms": 8, "film_atoms_near_the_least": 7, "near_means_within_angstrom": 0.35}, "Ca–Ti": {"least_angstrom": 2.82, "mean_angstrom": 3.03, "film_atoms": 8, "film_atoms_near_the_least": 6, "near_means_within_angstrom": 0.35}}, "in_the_top_angstrom_of_a_cell_of_the_bare_face": "1 C and 1 Ti", "area_angstrom2": 121.4, "film_principal_strains": [-0.0072, -0.0072], "angle_as_laid_between_film_shortest_in_plane_bond_and_face_shortest_repeat_degrees": 11.3, "k_mesh": [3, 3, 1], "structure_relaxed_by_PET_MAD": {"cell_angstrom": [[-6.111, 9.166, 0.0], [-9.166, -6.111, 0.0], [0.0, 0.0, 28.599]], "elements": ["C", "C", "C", "C", "C", "C", "C", "C", "C", "C", "C", "C", "C", "Ti", "Ti", "Ti", "Ti", "Ti", "Ti", "Ti", "Ti", "Ti", "Ti", "Ti", "Ti", "Ti", "C", "C", "C", "C", "C", "C", "C", "C", "C", "C", "C", "C", "C", "Ti", "Ti", "Ti", "Ti", "Ti", "Ti", "Ti", "Ti", "Ti", "Ti", "Ti", "Ti", "Ti", "C", "C", "C", "C", "C", "C", "C", "C", "C", "C", "C", "C", "C", "Ti", "Ti", "Ti", "Ti", "Ti", "Ti", "Ti", "Ti", "Ti", "Ti", "Ti", "Ti", "Ti", "C", "C", "C", "C", "C", "C", "C", "C", "C", "C", "C", "C", "C", "Ti", "Ti", "Ti", "Ti", "Ti", "Ti", "Ti", "Ti", "Ti", "Ti", "Ti", "Ti", "Ti", "Ca", "Ca", "Ca", "Ca", "Ca", "Ca", "Ca", "Ca", "Ca", "Ca", "Ca", "Ca", "Ca", "Ca", "Ca", "Ca", "Ca", "Ca", "Ca", "Ca", "Ca", "Ca", "Ca", "Ca", "Ca", "Ca", "Ca", "Ca", "Ca", "Ca", "Ca", "Ca"], "positions_angstrom": [[-10.693, 1.527, 5.5], [-10.693, 4.582, 5.5], [-7.638, -1.529, 5.5], [-7.638, 1.527, 5.5], [-7.638, 4.582, 5.5], [-7.638, 7.637, 5.5], [-4.583, -1.529, 5.5], [-4.583, 1.527, 5.5], [-4.583, 4.582, 5.5], [-13.749, 1.527, 5.5], [-1.527, 1.527, 5.5], [-10.693, -1.529, 5.5], [-7.638, -4.584, 5.5], [-12.221, -0.0, 5.599], [-12.221, 3.055, 5.599], [-9.166, -3.056, 5.599], [-9.166, -0.0, 5.599], [-9.166, 3.055, 5.599], [-9.166, 6.11, 5.599], [-6.11, -3.056, 5.599], [-6.11, -0.0, 5.599], [-6.11, 3.055, 5.599], [-6.11, 6.11, 5.599], [-3.055, -0.0, 5.599], [-3.055, 3.055, 5.599], [-15.276, 3.055, 5.599], [-12.221, 0.0, 7.687], [-12.221, 3.055, 7.687], [-9.166, -3.055, 7.687], [-9.166, -0.0, 7.687], [-9.166, 3.055, 7.687], [-9.166, 6.111, 7.687], [-6.111, -3.055, 7.687], [-6.111, 0.0, 7.687], [-6.111, 3.055, 7.687], [-6.111, 6.111, 7.687], [-3.055, 0.0, 7.687], [-3.055, 3.055, 7.687], [0.0, 0.0, 7.687], [-10.694, 1.528, 7.687], [-10.694, 4.583, 7.687], [-7.638, -1.528, 7.687], [-7.638, 1.528, 7.687], [-7.638, 4.583, 7.687], [-7.638, 7.638, 7.687], [-4.583, -1.528, 7.687], [-4.583, 1.528, 7.687], [-4.583, 4.583, 7.687], [-13.749, 1.528, 7.687], [-1.528, 1.528, 7.687], [-10.694, -1.528, 7.687], [-7.638, -4.583, 7.687], [-10.693, 1.536, 9.885], [-10.691, 4.586, 9.869], [-7.646, -1.532, 9.892], [-7.635, 1.525, 9.904], [-7.626, 4.578, 9.871], [-7.635, 7.625, 9.813], [-4.584, -1.542, 9.871], [-4.582, 1.516, 9.88], [-4.572, 4.579, 9.864], [-13.74, 1.533, 9.82], [-1.541, 1.523, 9.833], [-10.701, -1.527, 9.877], [-7.644, -4.574, 9.836], [-12.208, 0.009, 9.809], [-12.21, 3.072, 9.801], [-9.18, -3.04, 9.809], [-9.165, 0.009, 9.842], [-9.154, 3.054, 9.833], [-9.162, 6.1, 9.804], [-6.116, -3.047, 9.814], [-6.119, -0.005, 9.839], [-6.104, 3.045, 9.831], [-6.093, 6.099, 9.792], [-3.07, -0.014, 9.799], [-3.061, 3.053, 9.808], [-0.004, 0.007, 9.775], [-12.231, 0.04, 12.156], [-12.244, 3.104, 12.132], [-9.214, -3.071, 12.142], [-9.183, 0.009, 12.149], [-9.156, 3.076, 12.155], [-9.132, 6.109, 12.155], [-6.131, -3.066, 12.183], [-6.109, -0.021, 12.148], [-6.083, 3.059, 12.158], [-6.065, 6.133, 12.097], [-3.037, -0.052, 12.122], [-3.053, 3.036, 12.186], [-9.179, -6.111, 12.019], [-10.716, 1.57, 11.938], [-10.688, 4.596, 11.905], [-7.67, -1.555, 11.952], [-7.626, 1.532, 11.978], [-7.586, 4.609, 11.91], [-7.589, 7.625, 11.798], [-4.565, -1.564, 11.914], [-4.558, 1.487, 11.927], [-4.56, 4.604, 11.898], [-13.758, 1.581, 11.811], [-1.544, 1.47, 11.836], [-10.72, -1.523, 11.924], [-7.7, -4.586, 11.842], [-20.539, 6.191, 14.56], [-16.546, 5.591, 14.488], [-24.898, 3.13, 14.6], [-21.237, 2.501, 14.588], [-17.555, 1.659, 14.478], [-19.556, 9.853, 14.482], [-21.81, -1.35, 14.482], [-24.286, 6.846, 14.57], [-21.95, 8.522, 17.457], [-18.129, 7.73, 17.475], [-26.553, 5.446, 17.48], [-22.714, 4.691, 17.54], [-18.878, 3.921, 17.473], [-15.074, 3.153, 17.41], [-23.47, 0.845, 17.499], [-19.651, 0.104, 17.473], [-20.42, 6.21, 20.325], [-16.6, 5.446, 20.325], [-25.003, 3.154, 20.325], [-21.183, 2.391, 20.325], [-17.364, 1.627, 20.325], [-19.656, 10.029, 20.325], [-21.947, -1.428, 20.325], [-24.239, 6.974, 20.325], [-21.947, 8.501, 23.099], [-18.128, 7.737, 23.099], [-26.53, 5.446, 23.099], [-22.711, 4.682, 23.099], [-18.892, 3.918, 23.099], [-15.073, 3.154, 23.099], [-23.475, 0.863, 23.099], [-19.656, 0.099, 23.099]]}, "structure_relaxed_by_DFT": {"cell_angstrom": [[-6.111, 9.166, 0.0], [-9.166, -6.111, 0.0], [0.0, 0.0, 28.599]], "elements": ["C", "C", "C", "C", "C", "C", "C", "C", "C", "C", "C", "C", "C", "Ti", "Ti", "Ti", "Ti", "Ti", "Ti", "Ti", "Ti", "Ti", "Ti", "Ti", "Ti", "Ti", "C", "C", "C", "C", "C", "C", "C", "C", "C", "C", "C", "C", "C", "Ti", "Ti", "Ti", "Ti", "Ti", "Ti", "Ti", "Ti", "Ti", "Ti", "Ti", "Ti", "Ti", "C", "C", "C", "C", "C", "C", "C", "C", "C", "C", "C", "C", "C", "Ti", "Ti", "Ti", "Ti", "Ti", "Ti", "Ti", "Ti", "Ti", "Ti", "Ti", "Ti", "Ti", "C", "C", "C", "C", "C", "C", "C", "C", "C", "C", "C", "C", "C", "Ti", "Ti", "Ti", "Ti", "Ti", "Ti", "Ti", "Ti", "Ti", "Ti", "Ti", "Ti", "Ti", "Ca", "Ca", "Ca", "Ca", "Ca", "Ca", "Ca", "Ca", "Ca", "Ca", "Ca", "Ca", "Ca", "Ca", "Ca", "Ca", "Ca", "Ca", "Ca", "Ca", "Ca", "Ca", "Ca", "Ca", "Ca", "Ca", "Ca", "Ca", "Ca", "Ca", "Ca", "Ca"], "positions_angstrom": [[-10.693, 1.527, 5.5], [-10.693, 4.582, 5.5], [-7.638, -1.529, 5.5], [-7.638, 1.527, 5.5], [-7.638, 4.582, 5.5], [-7.638, 7.637, 5.5], [-4.583, -1.529, 5.5], [-4.583, 1.527, 5.5], [-4.583, 4.582, 5.5], [-13.749, 1.527, 5.5], [-1.527, 1.527, 5.5], [-10.693, -1.529, 5.5], [-7.638, -4.584, 5.5], [-12.221, -0.0, 5.599], [-12.221, 3.055, 5.599], [-9.166, -3.056, 5.599], [-9.166, -0.0, 5.599], [-9.166, 3.055, 5.599], [-9.166, 6.11, 5.599], [-6.11, -3.056, 5.599], [-6.11, -0.0, 5.599], [-6.11, 3.055, 5.599], [-6.11, 6.11, 5.599], [-3.055, -0.0, 5.599], [-3.055, 3.055, 5.599], [-15.276, 3.055, 5.599], [-12.221, 0.0, 7.687], [-12.221, 3.055, 7.687], [-9.166, -3.055, 7.687], [-9.166, 0.0, 7.687], [-9.166, 3.055, 7.687], [-9.166, 6.111, 7.687], [-6.111, -3.055, 7.687], [-6.111, 0.0, 7.687], [-6.111, 3.055, 7.687], [-6.111, 6.111, 7.687], [-3.055, 0.0, 7.687], [-3.055, 3.055, 7.687], [0.0, 0.0, 7.687], [-10.694, 1.528, 7.687], [-10.694, 4.583, 7.687], [-7.638, -1.528, 7.687], [-7.638, 1.528, 7.687], [-7.638, 4.583, 7.687], [-7.638, 7.638, 7.687], [-4.583, -1.528, 7.687], [-4.583, 1.528, 7.687], [-4.583, 4.583, 7.687], [-13.749, 1.528, 7.687], [-1.528, 1.528, 7.687], [-10.694, -1.528, 7.687], [-7.638, -4.583, 7.687], [-10.691, 1.54, 9.879], [-10.69, 4.587, 9.862], [-7.649, -1.529, 9.887], [-7.634, 1.527, 9.9], [-7.624, 4.58, 9.866], [-7.635, 7.628, 9.807], [-4.586, -1.539, 9.865], [-4.582, 1.516, 9.876], [-4.573, 4.581, 9.856], [-13.741, 1.537, 9.814], [-1.54, 1.524, 9.824], [-10.7, -1.522, 9.871], [-7.646, -4.574, 9.829], [-12.211, 0.009, 9.812], [-12.211, 3.066, 9.799], [-9.176, -3.042, 9.808], [-9.164, 0.01, 9.845], [-9.153, 3.054, 9.837], [-9.163, 6.102, 9.805], [-6.119, -3.05, 9.819], [-6.12, -0.005, 9.842], [-6.106, 3.043, 9.833], [-6.1, 6.1, 9.789], [-3.068, -0.011, 9.798], [-3.059, 3.053, 9.813], [-0.002, 0.004, 9.772], [-12.234, 0.04, 12.129], [-12.255, 3.096, 12.123], [-9.214, -3.086, 12.133], [-9.185, 0.005, 12.134], [-9.158, 3.08, 12.135], [-9.125, 6.11, 12.129], [-6.132, -3.072, 12.143], [-6.101, -0.026, 12.136], [-6.078, 3.065, 12.144], [-6.066, 6.142, 12.078], [-3.028, -0.054, 12.105], [-3.05, 3.032, 12.146], [-9.181, -6.117, 11.996], [-10.716, 1.57, 11.945], [-10.69, 4.598, 11.902], [-7.672, -1.555, 11.962], [-7.625, 1.532, 11.995], [-7.59, 4.611, 11.918], [-7.602, 7.63, 11.801], [-4.57, -1.562, 11.914], [-4.553, 1.489, 11.935], [-4.561, 4.602, 11.894], [-13.762, 1.568, 11.814], [-1.538, 1.483, 11.834], [-10.722, -1.52, 11.923], [-7.687, -4.594, 11.843], [-20.575, 6.191, 14.582], [-16.596, 5.626, 14.515], [-24.871, 3.123, 14.611], [-21.246, 2.548, 14.607], [-17.574, 1.613, 14.5], [-19.492, 9.856, 14.505], [-21.801, -1.281, 14.512], [-24.305, 6.799, 14.584], [-21.949, 8.524, 17.447], [-18.131, 7.735, 17.474], [-26.556, 5.447, 17.468], [-22.719, 4.694, 17.514], [-18.881, 3.921, 17.463], [-15.08, 3.158, 17.401], [-23.472, 0.849, 17.481], [-19.652, 0.105, 17.471], [-20.421, 6.211, 20.316], [-16.602, 5.447, 20.316], [-25.004, 3.155, 20.316], [-21.185, 2.392, 20.316], [-17.366, 1.628, 20.316], [-19.657, 10.03, 20.316], [-21.949, -1.428, 20.316], [-24.24, 6.975, 20.316], [-21.949, 8.502, 23.09], [-18.13, 7.738, 23.09], [-26.532, 5.447, 23.09], [-22.713, 4.683, 23.09], [-18.893, 3.919, 23.09], [-15.074, 3.155, 23.09], [-23.476, 0.864, 23.09], [-19.657, 0.1, 23.09]]}, "work_of_adhesion_is_capped": "The calculated work to part is larger than the metal's own work of cohesion, so the work of adhesion is the latter. The work to part is the interface's, and a margin of under about 0.1 J/m² doesn't settle which would break first.", "run_times": ["search of a film's placings with PET-MAD (136 atoms): 45 s on 16 vCPUs (Intel Xeon).", "r²SCAN+rVV10 relaxation of a slab, 5 runs (32 to 136 atoms): 21 to 266 s each on 16 vCPUs (AMD EPYC)."]}